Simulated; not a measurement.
{"formula": "Sc5MoN6", "space_group": "C2/m", "property": "relaxed structure and formation energy", "method": {"name": "r²SCAN", "program": "dft", "known_error": "On compounds other than oxides and halides in our tests, it missed measured formation enthalpies by 0.06 eV per atom and volumes by 1.6% on average. Its competing phases and elements may have used one too. Put on one zero, their energies agreed within 0.13 meV per atom in nine of ten, but about one magnetic run in fifty ended in another state."}, "notes": ["A learned potential took the relaxation's first steps, and DFT finished it. No distortion of lower symmetry was looked for, except any that an order of spins or orbitals brings, so the crystal may be unstable against one.", "The hull is built from a list of measured and predicted phases of these elements, in the same method. Most of those were relaxed by a learned potential and then loosely by DFT, which in a few left the potential's cell as it was.", "In our tests the cohesive energies of 22 transition metals missed by 0.4 eV per atom on average, and a compound carries its elements' errors in proportion.", "The states at the Fermi level are averaged over about 0.1 eV.", "A label such as Sc1 counts that element's sites, in the structure's order.", "The formation energy is relative to hcp Sc (ferromagnetic in r²SCAN, unlike the real metal; the moments lower it by about 40 meV per atom), bcc Mo and N₂ molecules.", "Our list of phases has no other structure of this formula, so none was compared.", "r²SCAN can give a metal moments that are too large, or that the real one lacks, and can choose the wrong order."], "structure": {"cell": {"a": 5.456, "b": 9.459, "c": 5.466, "beta": 109.53}, "sites": [["Sc", "2a", 0, 0, 0], ["Sc", "4g", 0, 0.3332, 0], ["Sc", "4h", 0, 0.1668, 0.5], ["Mo", "2d", 0, 0.5, 0.5], ["N", "4i", 0.2523, 0, 0.7502], ["N", "8j", 0.2478, 0.3344, 0.7474]], "relaxed_in": "r²SCAN", "before_relaxation": {"source": "a calculated one from the Alexandria database", "space_group": "C2/m", "cell": {"a": 5.474, "b": 9.468, "c": 5.476, "beta": 109.59}, "sites": [["Sc", "2a", 0, 0, 0], ["Sc", "4g", 0, 0.3332, 0], ["Sc", "4h", 0, 0.1665, 0.5], ["Mo", "2d", 0, 0.5, 0.5], ["N", "4i", 0.2532, 0, 0.7489], ["N", "8j", 0.246, 0.3358, 0.7453]]}}, "values": {"formation_energy_eV_per_atom": -1.903, "energy_above_hull_meV_per_atom": 4, "cohesive_energy_eV_per_atom": 6.45, "band_gap_eV": 0.0, "states_at_fermi_level_per_eV_per_atom": 0.12, "unenhanced_sommerfeld_coefficient_mJ_per_K2_per_mol_of_atoms": 0.29, "density_g_per_cm3": 5.06, "volume_Å3_per_atom": 11.08, "magnetic_order": "antiferromagnetic", "kind_of_order_is_decided_in_this_method": true, "net_moment_μB_per_formula_unit": 0.0, "dimensions_of_bonding": 3, "is_polar": false, "nearest_neighbours_Å": {"Mo–N": 2.21, "Sc–N": 2.22}, "neighbours": {"Sc1": "6 N (4 at 2.23 and 2 at 2.24 Å), 2 Mo at 3.15 Å and 10 Sc (6 at 3.15 and 4 at 3.16 Å) [ScN₆ octahedron]", "Sc2": "6 N (2 at 2.22, 2 at 2.23 and 2 at 2.25 Å), 10 Sc at 3.15 Å and 2 Mo at 3.16 Å [ScN₆ octahedron]", "Sc3": "6 N (2 at 2.22 and 4 at 2.23 Å), 9 Sc (7 at 3.15 and 2 at 3.16 Å) and 3 Mo at 3.15 Å [ScN₆ octahedron]", "Mo": "6 N (4 at 2.21 and 2 at 2.22 Å) and 12 Sc (8 at 3.15 and 4 at 3.16 Å) [MoN₆ octahedron]", "N1": "1 Mo at 2.22 Å and 5 Sc (2 at 2.22, 2 at 2.23 and 1 at 2.24 Å)", "N2": "1 Mo at 2.21 Å and 5 Sc (1 at 2.22, 3 at 2.23 and 1 at 2.25 Å)"}, "lowest_mixture_of_other_formulas": [{"formula": "ScN", "space_group": "Fm-3m", "share_of_atoms": 0.833, "formation_energy_eV_per_atom": -2.18, "structure_is_from": "the Materials Project"}, {"formula": "Mo5N6", "space_group": "P6_3/mcm", "share_of_atoms": 0.153, "formation_energy_eV_per_atom": -0.595, "structure_is_by_analogy": true}, {"formula": "Mo", "share_of_atoms": 0.014}], "energy_above_that_mixture_meV_per_atom": 4}, "run_times": {"relaxation_and_ground_state": ["The learned potential PET-MAD, first guess at the structure, which DFT may not use (12 atoms): 14 s on 4 vCPUs (AMD EPYC).", "r²SCAN single point, 2 runs (12 atoms): 9 s (84 k-points, spin-polarised) and 9 s (7×7×7 k-mesh, light settings) on 4 vCPUs (AMD EPYC).", "r²SCAN single point, 15 runs (spin-polarised): from 8 s (12 atoms, 7×7×7 k-mesh, light settings) to 75 s (24 atoms, 384 k-points) on 16 vCPUs, summing to 5.4 min.", "r²SCAN relaxation, 3 runs (spin-polarised, 5 steps): from 18 s (12 atoms, 288 k-points) to 47 s (24 atoms, 168 k-points) on 16 vCPUs (AMD EPYC), summing to 1.7 min.", "r²SCAN single point with band energies (24 atoms, 384 k-points, bands at 436 k-points, spin-polarised): 2.0 min on 16 vCPUs (AMD EPYC).", "Together these used 2.5 vCPU-hours."]}}